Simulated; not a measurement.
{"formula": "Ni2HfGa", "space_group": "Fm-3m", "property": "optical response and colour of a metal", "method": {"name": "r²SCAN", "program": "dft", "known_error": "In our tests on 21 metals, its reflectance near 633 nm missed the measured one by 4 percentage points in the median, but by 19 to 28 in copper, TiN and AuAl₂, and in an earlier test by 38 in VN."}, "notes": ["The spectrum is that of independent particles, without local fields or spin–orbit coupling. The free electrons' damping isn't calculated, but taken as 0.1 eV. The transitions between bands are smeared by 0.1 eV, and their lifetimes, which would smooth peaks and dips, are left out.", "A reflectance is a flat surface's at normal incidence, and the colour is that of its mirror reflection in daylight. They and ε are means over polarisations. The film is free-standing and has that mean ε, and the sunlight is AM1.5G. The sphere is far smaller than the wavelength, and a value for a range is a mean over photon energy. The dip is the lowest clear local minimum from 390 to 750 nm, and its place is only rough.", "The lowest plasmon is taken as the first energy at which ε₁ rises through zero with an ε₂ under 2, or under 5 if that zero is sharp. The strongest peak of energy loss can lie far higher. Over 8 eV ε₁ often grazes zero, so the plasmon can be many eV wide, and another zero could have counted. Its energy hasn't been tested against measurement.", "The remaining notes are on the crystal's structure and ground state.", "A real form can lie above another if it is made at high pressure or temperature. DFT can also misrank two forms, as r²SCAN puts rutile above anatase, and hcp Co above bcc."], "structure": {"cell": {"a": 6.024}, "sites": [["Ni", "8c", 0.25, 0.25, 0.25], ["Hf", "4a", 0, 0, 0], ["Ga", "4b", 0.5, 0.5, 0.5]], "relaxed_in": "r²SCAN", "starting_structure": "a measured one from the Crystallography Open Database"}, "values": {"unscreened_plasma_energy_of_free_electrons_eV": 4.38, "lowest_plasmon_eV": 16.51, "interband_onset_eV": null, "reflectance_percent": {"450 nm": 36, "550 nm": 49, "633 nm": 46, "650 nm": 44}, "permittivity_at_633_nm": {"ε1": 7.4, "ε2": 17}, "dip_in_reflectance": {"wavelength_nm": 460, "reflectance_percent": 36}, "interband_ε2": {"0.5 eV": 39, "0.75 eV": 36, "1 eV": 36, "1.25 eV": 17, "1.5 eV": 13, "2 eV": 18, "3 eV": 12, "5 eV": 15}, "colour_CIELAB": {"L*": 74, "a*": -2, "b*": 12, "C*": 12}, "sunlight_absorbed_by_an_opaque_piece_percent": 47, "daylight_through_a_10_nm_film_percent": 30, "absorption_of_a_small_sphere_in_water_um2_per_um3": {"400 to 700 nm": 14, "700 to 1350 nm": 7.9}, "mean_interband_ε2_from_800_to_2500_nm": 28}, "ground_state": {"method": "r²SCAN", "program": "dft", "energy_above_hull_meV_per_atom": 56, "magnetic_order": "none"}, "notes_on_the_results": {"notes": ["The mean ε₁ first rises through zero at 1.58 eV, but with an ε₂ of 13 that is too damped to count as a plasmon. The lowest zero that is sharp, or has little loss, is the plasmon at 16.51 eV.", "Up to 8 eV, the mean ε₂ of the transitions between bands has local peaks of 19 at 2.1 eV, 15 at 3.4 eV and 18 at 4.7 eV. It is already over 1 at 0.3 eV, the lowest energy that is looked at, so no onset is given. A clear window, in which it stays under 1 just above the plasmon, is looked for only where the plasmon lies under 5 eV.", "Between 0.5 and 5 eV, a small sphere of it in water absorbs with its most prominent peak at 2.47 eV, where its cross-section for each volume is 19 μm² per μm³ and ε is 2.1 + 11i. By 5 eV that cross-section has risen further, to 34. The sphere's plasmon needs ε₁ near −3.5 and a small ε₂.", "The remaining notes are on the crystal's structure and ground state.", "The crystal lies 56 meV per atom above another structure of this formula, one from Alexandria in space group P6_3/mmc."]}, "run_times": {"this_property": ["r²SCAN single point with independent-particle optics (4 atoms, 10×10×10 k-mesh, 33 empty bands): 63 s on 4 vCPUs (AMD EPYC)."]}}